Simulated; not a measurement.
{"film": "Ir", "face": "Ir(111)", "precursor": "Ir(hfac)(CO)2", "co_reactants": ["O2", "NH3"], "abbreviations": {"Hhfac": "hexafluoroacetylacetone (enol), C5H2O2F6", "hfac": "hexafluoroacetylacetonate, C5HO2F6"}, "about": "A calculated cycle of thermal atomic layer deposition (ALD), in growth on one face of the film itself, so it says nothing of nucleation on another material. Its values are calculated, and use a measurement only where they say so. The precursor and the process may never have been tried, and volatility wasn't calculated. * marks an adsorbed species, (g) a gas and (s) a solid. Formulas show which atoms are joined, and no multiple bonds.", "caveat": "In rev-vdW-DF2's tests of this slab with Cl, CO and an adatom, a finer k-mesh than the energies' moved an energy of adsorption by up to 0.02 eV (1.0%), a wider cell (where the site was the same) by 0.05 eV (2.3%), and more held layers by 0.06 eV (2.9%), where the percentages are of those energies' mean size.", "series": ["Thermal ALD on Ir(111) with O2 and then NH3, in which the metal's precursor changes", "Thermal ALD on Ir(111) from Ir(hfac)(CO)2, in which the co-reactant changes", "Thermal ALD from Ir(hfac)(CO)2 and O2 and then NH3, in which the film or its face changes"], "conditions": "Ir(hfac)(CO)2 at 10 Pa for 2 s, then O2 at 100 Pa for 10 s, then NH3 at 100 Pa for 10 s, each followed by 5 s in vacuum.", "method": {"slab": "The slab was cut from the crystal at rev-vdW-DF2's lattice (a = 3.859 Å), and is 11.1 Å thick, with its lowest 67% of atoms held.", "dft": "Plane-wave PAW DFT in our DFT code. Each adsorbed fragment and each step was calculated alone on a slab about 11 to 14 Å wide. Learned potentials proposed poses and paths, and rev-vdW-DF2 gave the structures and the adsorbates' harmonic vibrations. r²SCAN+rVV10, optB88-vdW and RPBE are single points on those. optB88-vdW is close kin to rev-vdW-DF2, so their agreement shows little. RPBE has no dispersion, and can leave a molecule unbound on those structures, which acts as a false barrier to its landing, so its kinetics means little for bulky precursors.", "network": "The steps were listed by rule: the loss of each ligand, the scissions of small fragments, chosen transfers of H and of ligands, and the ways to volatile products. A step outside that list may be faster. A metal complex or silane that any of our cycles doses is taken only in the pose in which it lands, even where a step makes it on the face. Some have a form that is lower by 0.2 to about 2 eV, so such a step can be far too slow. A larger ligand breaks down only by the one or two routes that a rough search with the learned potential PET-MAD found easiest, and takes H in one order. That choice matters: for one Ru precursor, adding other cycles' carbon fragments cut the growth 7 to 600 times, and the precursor's own deposition thousands of times.", "rates": "Harmonic transition-state theory, on the adsorbates' own modes less a saddle's lowest, with those under 50 cm⁻¹ raised to that, and ideal gases with their full entropy. There's no tunnelling, and equivalent paths count once. Diffusion and a molecule's landing in its adsorbed state are assumed to have no barrier. An atom joins or leaves a solid, with no barrier, as a bare adatom. On a flat face a lone one usually lies well above the solid, so the last ligand may leave more easily at a real step or island. A metal atom can also do so with one of the face's O, as at a kink, and in a further run with one halogen. Either can give etching, which may or may not be real. Where DFT's layers of a compound film's own elements, or of Al or Zn, gather into islands, atoms also pass straight between those and the solids, which can speed etching as well as growth, though a step's values are a lone adatom's. Other atoms first have to leave theirs.", "simulation": "Our own mean-field rate equations, with 15 sites a nm² and nothing fitted to measurements, ran from the clean face for up to 100 cycles. Residues can go on building up for thousands, so even a growth that isn't marked as still changing may later fall, or stop. By-products never return, one with a metal, Si or B but no C or H leaves no faster than its vapour pressure in that functional allows (where it isn't also a reactant, and the calculated solids and 100 Pa of O2 can make it up; RPBE's is often many powers of ten above the others', and can give false etching), and the face keeps its structure. In a cycle, residues stay on top and block the face, and a solid that their chemical potentials favour is only noted. The precursor was also run by itself, on the steps that all its cycles on this face share, and once more with its metal's carbides, nitrides, oxides and phosphides free to grow and one atomic layer of the film within reach. Any carbon of its own can also become graphite, with no barrier, in a third such run, and in no other. In those three its own O, and its N except on a nitride, are crowded as its other fragments are. No other solid has a surface of its own, so the model can miss the growth of an oxide that ends a real window. The cycles ended sooner only where they repeated exactly, or were very slow to integrate. Any others are marked as still changing if their deposit varied by over 5% plus 0.005 atoms a nm² in the last 30, unless they swing. A swing's mean can depend on the time steps. Bare foreign adatoms that are under 1e-20 a site name no solid, unless the face also holds islands of them, or bare carbon chains.", "crowding": "A fragment's binding weakens as in DFT's layers of it, or of one with the same two or more atoms other than H, and steeply beyond the densest, which a small cell can make too sharp for a large ligand. Any other, and NH3, is raised by the layer's spreading pressure times its van der Waals footprint, and if it's volatile by at most its binding. Any attraction in DFT's layers is left out, unless single atoms gather into islands. A gas with a calculated vapour pressure counts as volatile above 1e-4 Pa, a sharp switch that can itself start or stop the growth. Only this cycle's own layers lend their curves, so another cycle on this face may crowd the same fragment differently. A molecule that may lie on top of the layer takes almost no room, so one that evaporates slowly can pile up past a layer. A metal complex's saddle is raised as its reactants are, and any other by the mean of its two sides. There are no hydrogen bonds between unlike species, so NH3 and H2O are hindered too much. In 5678 of our rev-vdW-DF2 calculations of a fragment or a saddle in a layer of another, made after this rule was chosen, the mean rise was 0.52 eV, and 0.80 eV by this rule, whose mean error was 0.50 eV (77% of the rises' mean size). 40% of those layers were of O, CO, Cl or F, and 75% on pure metals. A full layer can jam, since a step's products need their whole size in it, which can give a false lack of growth. Growth can be very sensitive to those sizes: making one residue 7% smaller cut one cycle's a hundredfold, and giving fragments that differ only in H their own sizes, in place of one, moved some onsets by over 200 K, in several functionals alike. The model also assumes that H crowds only H, that bare metal atoms crowd only each other, that a co-reactant's own O, N, halogen, Si, B, Al or Zn species crowd only each other (but for O beside a halide or oxide precursor), and that all the rest crowd each other. In DFT's layers those groups do crowd each other. The assumption stands in for a real layer's defects and for reactions on top of it, so the groups' amounts can add up to more than a real face holds. One further run has a single group. Where a layer was calculated in two cells, and its lone fragment binds more strongly in the wider one than in the narrower, that gain is left out, as is any smaller repulsion."}, "checks_against_measurements": ["This model missed our pass mark against published processes (70% of each outcome right, and temperatures within 50 K, better than guessing their median and 75% in order). So did an earlier version, whose cases guided its changes. It ran at its own doses, on flat faces, and is fitted to no case, but wasn't built blind to any. Growth counted, self-limited or not, at any temperature that the paper tried, unless one foreign solid stayed favoured. The figures are rev-vdW-DF2's. Its new cases are too few for a pass. Of 6 processes that grew the metal, it grew it in 3, but all of those are just old cases with one more dose. In 6 that grew an oxide or a nitride, it grew no metal, but nothing else either. For 7 precursors, its temperatures of decomposition were a mean 219 K from the published ones (42% of the absolute temperature; +162 K with its sign), or 120 K (23%; +40 K) if their carbon can become graphite, against 85 K for guessing their median. Many of the published ones are only upper bounds, and one is disputed. On the old cases, which are no test of the changes, it grew the metal in 19 of the 24 that did (RPBE in 4, and rev-vdW-DF2 in 2 if every adsorbate crowds every other), and wrongly in 3 of the 11 that didn't. It was off by 78 K (16%; +58 K) in 18 lowest reported temperatures of growth, against 47 K for guessing, and by 267 K (50%; +255 K) in 8 of decomposition, or 126 K (24%; +37 K) with graphite, against 86 K. Temperatures outside 50 to 650 °C count as those ends, and without graphite 9 of the 15 precursors didn't decompose below 650 °C. Most of the processes that grew the metal burn the ligands of Ru, Rh or Ir, and none confirms the model's growth from a chloride, or of a silicide or an aluminide.", "Against the tabulated enthalpies of 26 whole reactions of 12 precursors (halides, carbonyls and RuO₄), for each molecule of precursor, the mean absolute error was 1.57 eV (47% of the mean size) in rev-vdW-DF2, 1.59 (47%) in r²SCAN+rVV10, 1.94 (57%) in optB88-vdW and 1.76 (52%) in RPBE. Every one was too far uphill in every method, so the methods' spread doesn't show this error. VASP repeated three of them in all but RPBE, and was a further 0.05 to 0.36 eV uphill (2% to 13% of the error). In rev-vdW-DF2, 93 differences between them of over 0.3 eV (5.1 on average) were 15% off, and 95% had the right sign. So rev-vdW-DF2 missed our pass mark (0.5 eV and 15%). For 3 that burn two precursors' ligands, the mean absolute error was 5.53 eV (8.9% of the mean size) in rev-vdW-DF2, 4.46 (7.1%) in r²SCAN+rVV10, 5.67 (9.1%) in optB88-vdW and 4.88 (7.8%) in RPBE. So rev-vdW-DF2 missed our pass mark (the same).", "Against 15 barriers of small molecules on Ru, Rh, Ir and NiAl, derived from measurements (three are those of functionals that match molecular beams, one of them RPBE), the mean absolute error was 0.41 eV (46% of the mean size) in rev-vdW-DF2, 0.50 (55%) in r²SCAN+rVV10, 0.35 (39%) in optB88-vdW and 0.16 (18%) in RPBE. On average rev-vdW-DF2 put the 7 from the gas 0.56 eV (77%) too low, the 5 splittings on the surface 0.29 eV (31%) too low and the 3 recombinations 0.28 eV (22%) too high. In rev-vdW-DF2, 29 differences between them of over 0.2 eV (0.87 on average) were 58% off, and 86% had the right sign. So rev-vdW-DF2 missed our pass mark (0.2 eV and 25%, with differences under 50% off and 85% right in sign). RPBE met it. Trends between faces are barely tested. No measured case had a halogen, a precursor or a large ligand, or was on Mo or a silicide.", "Against 9 binding energies of H, O and small molecules on Ru, Rh and Ir, derived from measurements, the mean absolute error was 0.33 eV (29% of the mean size) in rev-vdW-DF2, 0.49 (43%) in r²SCAN+rVV10, 0.33 (29%) in optB88-vdW and 0.29 (25%) in RPBE. In rev-vdW-DF2, all of them were too strong. RPBE's error is mostly that of NH₃ and two alkanes, which it binds too weakly or not at all. In rev-vdW-DF2, 7 differences between them of over 0.2 eV (0.61 on average) were 25% off, and 100% had the right sign. So rev-vdW-DF2 missed our pass mark (0.2 eV and 25%, with differences under 50% off and 85% right in sign). Trends between faces are barely tested. No measured case had a halogen, a precursor or a large ligand, or was on Mo or a compound."], "this_network": {"fragments": 89, "steps": {"with a saddle": 155, "with an estimated top": 4, "dropped, since a fragment of theirs falls apart by itself": 1, "left out for want of a value": 1}, "layers": 18, "left_out": ["CH3CH* + O* → CH3C* + OH*"]}, "how_steps_are_given": "Each functional's list is the reaction energy and the barrier (electronic, in eV), and log10 of the rate constant per second at 200, 300 and 400 °C. All are for the bare face, and count from reactants that lie apart, so crowding changes them. A rate is the constant times each reactant's coverage, and a landing's is for one site at its dose's pressure. The bonds and the prefactor are rev-vdW-DF2's, and the prefactor goes with the electronic barrier at 300 °C. The lists of fastest steps rank only scissions, chosen transfers and desorption, and not additions or most other reverse steps, which may be faster.", "cycle": {"simulation": "rev-vdW-DF2's at 325 °C", "outcome": "self-limited growth", "its last cycle's balance for each Ir atom, to two figures, without traces but with side reactions, which an endless supply of gas can make huge": "Ir(hfac)(CO)2(g) + 3.9 O2(g) + 3 NH3(g) → Ir(s) + 0.79 CF3CHO(g) + 1.2 CF2O(g) + 2.3 CO2(g) + 0.13 HCN(g) + 2.1 CO(g) + 1.4 H2(g) + N2(g) + 0.83 NO(g) + 2.5 H2O(g) + 1.4 HF(g)", "route": "One closed route along that cycle's net flows, for one unit of Ir. Others run beside it, so its net reaction needn't be the balance. On balance this route takes up no NH3.", "net": {"reaction": "Ir(hfac)(CO)2(g) + 7/4 O2(g) → Ir(s) + CF3CHO(g) + 3/2 CF2O(g) + 3/2 CO2(g) + 2 CO(g)", "electronic energy, and free energy at 200, 300 and 400 °C with each gas at 1 bar, in eV": {"rev-vdW-DF2": [-5.24, -7.95, -8.47, -8.99], "r²SCAN+rVV10": [-4.91, -7.63, -8.15, -8.67], "optB88-vdW": [-5.19, -7.9, -8.42, -8.94], "RPBE": [-5.57, -8.29, -8.81, -9.33]}, "agreement": "The functionals agree on the sign at 300 °C, where they differ by up to 0.66 eV, or 8% of its mean size.", "by_other_methods": {"about": "Enthalpy at 298 K, partly from measurement. The gases and the solid's free atoms are in each method, in Gaussians, with rev-vdW-DF2's vibrations. The atoms condense by their elements' measured enthalpies of sublimation (CRC Handbook, 2000), and a compound forms from its elements in rev-vdW-DF2. It has no spin–orbit coupling, whose lowering of a heavy atom would put deposition further downhill. No rate or simulation uses it. Against the tabulated enthalpies of 12 reductions of gaseous halides and oxides by H₂, the mean absolute error was 0.46 eV (20% of the mean size) in ωB97M-V, 0.55 (23%) in ωB97M(2) and 0.35 (15%) in CCSD(T). So ωB97M-V missed our pass mark (0.5 eV and 15%). On the 26 reactions by which the slabs' methods were checked, the mean absolute error was 0.72 eV (21% of the mean size) in ωB97M-V, 0.85 (25%) in ωB97M(2) and 0.32 (9.4%) in CCSD(T). On the 3 that burn ligands, the mean absolute error was 1.68 eV (2.7% of the mean size) in ωB97M-V, 1.68 (2.7%) in ωB97M(2) and 0.32 (2.1%) in CCSD(T) (on the 1 that gave a value). No scored case had Rh or Ir.", "enthalpy_at_25_°C_eV": {"CCSD(T)": -6.15, "ωB97M-V": -6.32, "ωB97M(2)": -5.63}}}, "doses": [{"dose": "Ir(hfac)(CO)2", "sum": "Ir(hfac)(CO)2(g) → Ir(s) + CC(CF3)O* + CF3CHO(g) + 2 CO(g)", "steps": [{"step": "Ir(hfac)(CO)2(g) → Ir(hfac)(CO)2*", "rev-vdW-DF2": [-2.85, 0.0, 3.6, 3.5, 3.5], "r²SCAN+rVV10": [-3.62, 0.0, 3.6, 3.5, 3.5], "optB88-vdW": [-2.84, 0.0, 3.6, 3.5, 3.5], "RPBE": [-0.07, 0.0, -2.3, -2.4, -2.4]}, {"step": "Ir(hfac)(CO)2* → Ir(hfac)(CO)* + CO*", "rev-vdW-DF2": [-0.17, 0.32, 9.6, 10.3, 10.7], "r²SCAN+rVV10": [-0.23, 0.28, 10.1, 10.6, 11.0], "optB88-vdW": [-0.2, 0.3, 9.8, 10.4, 10.8], "RPBE": [-0.38, 0.22, 10.6, 11.1, 11.4], "bonds_at_the_saddle": "Ir–C 2.92 Å", "log10_prefactor": 13.1}, {"step": "Ir(hfac)(CO)* → Ir(CO)* + hfac*", "note": "Its top is the highest of several saddles.", "rev-vdW-DF2": [0.27, 0.68, 5.7, 6.9, 7.8], "r²SCAN+rVV10": [0.24, 0.67, 5.9, 7.1, 7.9], "optB88-vdW": [0.35, 0.74, 5.1, 6.4, 7.4], "RPBE": [0.34, 0.74, 5.1, 6.4, 7.4], "bonds_at_the_saddle": "Ir–O 3.19 Å", "log10_prefactor": 13.0}, {"step": "hfac* → CHC(CF3)O* + CF3CO*", "rev-vdW-DF2": [-0.39, 0.44, 8.8, 9.6, 10.2], "r²SCAN+rVV10": [-0.33, 0.55, 7.6, 8.6, 9.3], "optB88-vdW": [-0.39, 0.38, 9.4, 10.1, 10.6], "RPBE": [-1.02, 0.1, 12.4, 12.6, 12.7], "bonds_at_the_saddle": "C–C 2.14 Å", "log10_prefactor": 13.5}, {"step": "CHC(CF3)O* → CC(CF3)O* + H*", "rev-vdW-DF2": [0.11, 0.6, 8.2, 9.1, 9.7], "r²SCAN+rVV10": [-0.02, 0.49, 9.4, 10.1, 10.5], "optB88-vdW": [0.19, 0.71, 7.1, 8.2, 8.9], "RPBE": [0.34, 0.85, 5.6, 6.9, 7.9], "bonds_at_the_saddle": "C–H 1.54 Å", "log10_prefactor": 14.4}, {"step": "CF3CO* + H* → CF3CHO*", "rev-vdW-DF2": [0.53, 0.71, 3.9, 5.3, 6.2], "r²SCAN+rVV10": [0.58, 0.8, 3.0, 4.5, 5.6], "optB88-vdW": [0.51, 0.72, 3.8, 5.2, 6.2], "RPBE": [0.7, 0.79, 3.2, 4.6, 5.7], "bonds_at_the_saddle": "C–H 1.20 Å", "log10_prefactor": 11.6}, {"step": "CF3CHO* → CF3CHO(g)", "rev-vdW-DF2": [1.14, 1.14, 7.0, 9.0, 10.3], "r²SCAN+rVV10": [1.5, 1.5, 3.2, 5.8, 7.6], "optB88-vdW": [1.15, 1.15, 6.9, 8.9, 10.2], "RPBE": [0.02, 0.02, 13.0, 13.1, 13.1], "log10_prefactor": 19.0}, {"step": "Ir(CO)* → Ir* + CO*", "rev-vdW-DF2": [0.11, 0.48, 7.4, 8.2, 8.8], "r²SCAN+rVV10": [0.08, 0.45, 7.6, 8.4, 9.0], "optB88-vdW": [0.12, 0.52, 6.9, 7.9, 8.5], "RPBE": [0.26, 0.73, 4.7, 6.0, 7.0], "bonds_at_the_saddle": "Ir–C 2.27 Å", "log10_prefactor": 12.4}, {"step": "CO* → CO(g)", "times": "2", "rev-vdW-DF2": [2.18, 2.18, -6.5, -2.7, 0.0], "r²SCAN+rVV10": [2.43, 2.43, -9.2, -4.8, -1.8], "optB88-vdW": [2.13, 2.13, -6.0, -2.3, 0.4], "RPBE": [1.8, 1.8, -2.5, 0.7, 2.9], "log10_prefactor": 16.5}, {"step": "Ir* → Ir(s)", "reaction_energy_eV": {"rev-vdW-DF2": -1.83, "r²SCAN+rVV10": -1.93, "optB88-vdW": -1.73, "RPBE": -1.72}}]}, {"dose": "O2", "sum": "CC(CF3)O* + 7/4 O2(g) → 3/2 CF2O(g) + 3/2 CO2(g)", "steps": [{"step": "CC(CF3)O* → CF3CO* + C*", "rev-vdW-DF2": [-0.12, 0.64, 6.4, 7.6, 8.4], "r²SCAN+rVV10": [-0.22, 0.62, 6.6, 7.8, 8.6], "optB88-vdW": [-0.13, 0.65, 6.3, 7.5, 8.4], "RPBE": [-0.18, 0.63, 6.5, 7.7, 8.5], "bonds_at_the_saddle": "C–C 2.04 Å", "log10_prefactor": 13.3}, {"step": "O2(g) → O2*", "times": "7/4", "rev-vdW-DF2": [-1.59, 0.0, 5.2, 5.1, 5.1], "r²SCAN+rVV10": [-1.55, 0.0, 5.2, 5.1, 5.1], "optB88-vdW": [-1.61, 0.0, 5.2, 5.1, 5.1], "RPBE": [-0.87, 0.0, 5.2, 5.1, 5.1]}, {"step": "O2* → 2 O*", "times": "7/4", "rev-vdW-DF2": [-2.37, 0.13, 11.9, 12.1, 12.3], "r²SCAN+rVV10": [-2.57, 0.22, 10.9, 11.3, 11.6], "optB88-vdW": [-2.37, 0.1, 12.2, 12.4, 12.5], "RPBE": [-2.16, 0.13, 11.8, 12.1, 12.2], "bonds_at_the_saddle": "O–O 1.68 Å", "log10_prefactor": 13.2}, {"step": "CF3CO* + O* → CF3C(O)O*", "rev-vdW-DF2": [-0.32, 0.9, 3.4, 5.0, 6.2], "r²SCAN+rVV10": [-0.3, 1.0, 2.4, 4.2, 5.5], "optB88-vdW": [-0.33, 0.9, 3.5, 5.1, 6.3], "RPBE": [-0.57, 1.02, 2.1, 4.0, 5.3], "bonds_at_the_saddle": "C–O 1.92 Å", "log10_prefactor": 13.0}, {"step": "CF3C(O)O* → CF2C(O)O* + F*", "rev-vdW-DF2": [0.48, 1.44, -1.9, 0.7, 2.5], "r²SCAN+rVV10": [0.33, 1.49, -2.6, 0.2, 2.1], "optB88-vdW": [0.45, 1.39, -1.5, 1.0, 2.8], "RPBE": [0.95, 1.77, -5.6, -2.3, 0.0], "bonds_at_the_saddle": "C–F 2.08 Å", "log10_prefactor": 13.3}, {"step": "CF2C(O)O* → CFC(O)O* + F*", "rev-vdW-DF2": [-0.05, 0.46, 8.4, 9.3, 9.9], "r²SCAN+rVV10": [0.06, 0.58, 7.2, 8.3, 9.0], "optB88-vdW": [-0.09, 0.4, 9.0, 9.8, 10.3], "RPBE": [-0.25, 0.31, 10.1, 10.6, 11.0], "bonds_at_the_saddle": "C–F 1.74 Å", "log10_prefactor": 13.3}, {"step": "CFC(O)O* → CC(O)O* + F*", "rev-vdW-DF2": [-0.03, 0.57, 7.4, 8.4, 9.1], "r²SCAN+rVV10": [-0.07, 0.58, 7.2, 8.3, 9.0], "optB88-vdW": [-0.02, 0.55, 7.5, 8.5, 9.2], "RPBE": [-0.08, 0.59, 7.1, 8.2, 8.9], "bonds_at_the_saddle": "C–F 1.97 Å", "log10_prefactor": 13.4}, {"step": "CC(O)O* → CO2* + C*", "rev-vdW-DF2": [-0.21, 0.53, 8.1, 9.1, 9.8], "r²SCAN+rVV10": [-0.23, 0.52, 8.2, 9.2, 9.8], "optB88-vdW": [-0.26, 0.51, 8.3, 9.2, 9.9], "RPBE": [-0.51, 0.56, 7.8, 8.9, 9.6], "bonds_at_the_saddle": "C–C 2.01 Å", "log10_prefactor": 13.8}, {"step": "C* + F* → CF*", "times": "3/2", "rev-vdW-DF2": [-0.6, 0.97, 2.4, 4.2, 5.5], "r²SCAN+rVV10": [-0.49, 1.09, 1.1, 3.1, 4.6], "optB88-vdW": [-0.56, 0.99, 2.1, 4.0, 5.3], "RPBE": [-0.67, 0.98, 2.3, 4.1, 5.4], "bonds_at_the_saddle": "C–F 1.87 Å", "log10_prefactor": 12.7}, {"step": "CF* + F* → CF2*", "times": "3/2", "rev-vdW-DF2": [0.57, 0.91, 2.9, 4.6, 5.7], "r²SCAN+rVV10": [0.62, 0.94, 2.5, 4.3, 5.5], "optB88-vdW": [0.56, 0.89, 3.0, 4.7, 5.9], "RPBE": [0.56, 0.95, 2.4, 4.2, 5.4], "bonds_at_the_saddle": "F–C 1.81 Å", "log10_prefactor": 12.5}, {"step": "CF2* + O* → CF2O*", "times": "3/2", "rev-vdW-DF2": [-0.01, 0.77, 4.7, 6.2, 7.2], "r²SCAN+rVV10": [-0.03, 0.82, 4.2, 5.7, 6.8], "optB88-vdW": [-0.02, 0.75, 4.9, 6.3, 7.3], "RPBE": [-0.03, 0.73, 5.1, 6.5, 7.5], "bonds_at_the_saddle": "O–C 2.07 Å", "log10_prefactor": 13.0}, {"step": "CF2O* → CF2O(g)", "times": "3/2", "rev-vdW-DF2": [0.48, 0.48, 12.8, 13.1, 13.1], "r²SCAN+rVV10": [0.77, 0.77, 9.6, 11.0, 11.9], "optB88-vdW": [0.49, 0.49, 12.6, 13.1, 13.1], "RPBE": [-0.44, 0.0, 13.0, 13.1, 13.1], "log10_prefactor": 17.3}, {"step": "C* + O* → CO*", "times": "1/2", "rev-vdW-DF2": [-1.25, 1.87, -6.5, -3.0, -0.6], "r²SCAN+rVV10": [-1.18, 2.06, -8.5, -4.7, -2.0], "optB88-vdW": [-1.36, 1.87, -6.5, -3.0, -0.6], "RPBE": [-1.66, 1.83, -6.0, -2.6, -0.3], "bonds_at_the_saddle": "C–O 1.82 Å", "log10_prefactor": 13.4}, {"step": "CO* + O* → CO2*", "times": "1/2", "rev-vdW-DF2": [0.8, 1.28, -0.9, 1.5, 3.2], "r²SCAN+rVV10": [0.99, 1.42, -2.3, 0.4, 2.2], "optB88-vdW": [0.75, 1.3, -1.0, 1.4, 3.0], "RPBE": [0.36, 1.35, -1.5, 1.0, 2.7], "bonds_at_the_saddle": "O–C 1.76 Å", "log10_prefactor": 12.8}, {"step": "CO2* → CO2(g)", "times": "3/2", "rev-vdW-DF2": [0.17, 0.17, 12.3, 12.5, 12.6], "r²SCAN+rVV10": [0.26, 0.26, 11.4, 11.7, 11.9], "optB88-vdW": [0.22, 0.22, 11.8, 12.0, 12.2], "RPBE": [-0.1, 0.0, 13.0, 13.1, 13.1], "log10_prefactor": 14.0}]}]}, "competing_reactions": {"fastest_steps_of_each_reactant_and_ligand": {"Ir(hfac)(CO)2*": [{"step": "Ir(hfac)(CO)2* → Ir(hfac)(CO)* + CO*", "values": "as above"}, {"step": "Ir(hfac)(CO)2* → Ir(CO)2* + hfac*", "note": "Its top is the highest of several saddles.", "rev-vdW-DF2": [0.14, 0.85, 4.2, 5.8, 6.9], "r²SCAN+rVV10": [0.12, 0.81, 4.6, 6.1, 7.2], "optB88-vdW": [0.18, 0.87, 3.9, 5.6, 6.7], "RPBE": [-0.08, 0.88, 3.9, 5.5, 6.7], "bonds_at_the_saddle": "Ir–O 2.31 Å", "log10_prefactor": 13.3}, {"step": "Ir(hfac)(CO)2* → Ir(CF3C(O)CC(CF3)O)(CO)2* + H*", "rev-vdW-DF2": [-0.1, 1.06, 3.5, 5.3, 6.6], "r²SCAN+rVV10": [-0.16, 1.05, 3.7, 5.4, 6.7], "optB88-vdW": [0.01, 1.18, 2.2, 4.2, 5.6], "RPBE": [-0.15, 1.0, 4.1, 5.8, 7.0], "bonds_at_the_saddle": "C–H 1.47 Å", "log10_prefactor": 14.6}, {"step": "Ir(hfac)(CO)2* → Ir(hfac)(CO)2(g)", "rev-vdW-DF2": [2.85, 2.85, -10.7, -5.4, -1.8], "r²SCAN+rVV10": [3.62, 3.62, -18.9, -12.2, -7.5], "optB88-vdW": [2.84, 2.84, -10.7, -5.4, -1.7], "RPBE": [0.07, 0.07, 13.0, 13.1, 13.1], "log10_prefactor": 19.6}], "O2*": [{"step": "O2* → 2 O*", "values": "as above"}, {"step": "O2* → O2(g)", "rev-vdW-DF2": [1.59, 1.59, 0.3, 3.2, 5.1], "r²SCAN+rVV10": [1.55, 1.55, 0.8, 3.6, 5.5], "optB88-vdW": [1.61, 1.61, 0.2, 3.0, 5.0], "RPBE": [0.87, 0.87, 8.0, 9.5, 10.5], "log10_prefactor": 17.2}], "NH3*": [{"step": "NH3* + F* → NH2* + HF*", "rev-vdW-DF2": [0.38, 0.84, 5.1, 6.6, 7.6], "r²SCAN+rVV10": [0.49, 0.97, 3.8, 5.4, 6.6], "optB88-vdW": [0.44, 0.86, 5.0, 6.4, 7.5], "RPBE": [0.29, 0.76, 6.1, 7.3, 8.2], "bonds_at_the_saddle": "N–H 1.88 Å, H–F 0.96 Å", "log10_prefactor": 14.0}, {"step": "hfac* + NH3* → Hhfac* + NH2*", "rev-vdW-DF2": [0.27, 0.77, 4.5, 5.8, 6.7], "r²SCAN+rVV10": [0.28, 0.83, 3.9, 5.3, 6.3], "optB88-vdW": [0.32, 0.75, 4.7, 5.9, 6.8], "RPBE": [0.36, 0.82, 3.9, 5.3, 6.3], "bonds_at_the_saddle": "N–H 2.14 Å, O–H 1.01 Å", "log10_prefactor": 12.6}, {"step": "NH3* → NH3(g)", "rev-vdW-DF2": [1.3, 1.3, 2.8, 4.9, 6.5], "r²SCAN+rVV10": [1.48, 1.48, 0.9, 3.4, 5.2], "optB88-vdW": [1.28, 1.28, 3.1, 5.2, 6.7], "RPBE": [0.74, 0.74, 8.8, 9.9, 10.7], "log10_prefactor": 16.4}, {"step": "NH3* → NH2* + H*", "rev-vdW-DF2": [0.3, 1.32, 0.7, 2.7, 4.2], "r²SCAN+rVV10": [0.25, 1.41, -0.3, 2.0, 3.6], "optB88-vdW": [0.33, 1.33, 0.5, 2.6, 4.1], "RPBE": [0.44, 1.38, 0.0, 2.2, 3.8], "bonds_at_the_saddle": "N–H 1.66 Å", "log10_prefactor": 14.3}], "CO*": [{"step": "CO* → CO(g)", "values": "as above"}, {"step": "CO* → C* + O*", "rev-vdW-DF2": [1.25, 3.12, -20.5, -14.8, -10.8], "r²SCAN+rVV10": [1.18, 3.24, -21.8, -15.9, -11.8], "optB88-vdW": [1.36, 3.23, -21.7, -15.8, -11.7], "RPBE": [1.66, 3.49, -24.5, -18.1, -13.6], "bonds_at_the_saddle": "C–O 1.82 Å", "log10_prefactor": 12.6}], "hfac*": [{"step": "hfac* → CHC(CF3)O* + CF3CO*", "values": "as above"}, {"step": "hfac* → CF3C(O)CC(CF3)O* + H*", "rev-vdW-DF2": [-0.09, 0.68, 7.6, 8.6, 9.4], "r²SCAN+rVV10": [-0.07, 0.7, 7.4, 8.5, 9.3], "optB88-vdW": [-0.1, 0.78, 6.6, 7.8, 8.6], "RPBE": [-0.44, 0.65, 7.9, 8.9, 9.6], "bonds_at_the_saddle": "C–H 1.54 Å", "log10_prefactor": 14.6}, {"step": "hfac* + NH3* → Hhfac* + NH2*", "values": "as above"}]}, "the_precursor_alone": {"about": "One dose and purge of the precursor on the clean face at 400 °C, in rev-vdW-DF2's simulation.", "gases_given_off_less_taken_up_per_nm2": {"CO(g)": 6.2, "Ir(hfac)(CO)2(g)": -3.1, "CF3CHO(g)": 2.1, "H2(g)": 0.48, "CO2(g)": 0.32, "HF(g)": 0.11, "O2(g)": 0.1}, "left_on_each_nm2": {"CF*": 4.5, "CF3C(O)CC(CF3)O*": 1.1, "O*": 0.77, "CC(CF3)O*": 0.41, "CF3CO*": 0.15}, "one_of_its_routes": "Ir(hfac)(CO)2(g) → Ir(s) + CF3C(O)CC(CF3)O* + 2 CO(g) + 1/2 H2(g)", "steps": [{"step": "Ir(hfac)(CO)2(g) → Ir(hfac)(CO)2*", "values": "as above"}, {"step": "Ir(hfac)(CO)2* → Ir(hfac)(CO)* + CO*", "values": "as above"}, {"step": "Ir(hfac)(CO)* → Ir(CO)* + hfac*", "values": "as above"}, {"step": "hfac* → CF3C(O)CC(CF3)O* + H*", "values": "as above"}, {"step": "Ir(CO)* → Ir* + CO*", "values": "as above"}, {"step": "CO* → CO(g)", "times": "2", "values": "as above"}, {"step": "2 H* → H2*", "times": "1/2", "rev-vdW-DF2": [0.96, 1.01, 4.0, 6.0, 7.3], "r²SCAN+rVV10": [1.18, 1.19, 2.2, 4.4, 6.0], "optB88-vdW": [0.88, 0.95, 4.7, 6.5, 7.8], "RPBE": [0.77, 0.93, 4.9, 6.7, 7.9], "bonds_at_the_saddle": "H–H 0.76 Å", "log10_prefactor": 14.9}, {"step": "H2* → H2(g)", "times": "1/2", "rev-vdW-DF2": [0.05, 0.05, 11.1, 11.0, 11.0], "r²SCAN+rVV10": [0.06, 0.06, 11.0, 10.9, 10.9], "optB88-vdW": [0.06, 0.06, 11.0, 10.9, 10.9], "RPBE": [-0.02, 0.0, 11.8, 11.6, 11.5], "log10_prefactor": 11.4}, {"step": "Ir* → Ir(s)", "values": "as above"}]}, "by_thermodynamics": {"about": "Each reactant's most favourable overall reaction by itself or with the film, whatever its rate, among the calculated solids and this network's gases, by rev-vdW-DF2's free energy at 300 °C.", "Ir(hfac)(CO)2": {"reaction": "Ir(hfac)(CO)2(g) → Ir(s) + 15/4 C(s) + 5/4 CF4(g) + 2 CO2(g) + HF(g)", "electronic energy, and free energy at 200, 300 and 400 °C with each gas at 1 bar, in eV": {"rev-vdW-DF2": [-3.37, -5.46, -5.87, -6.27], "r²SCAN+rVV10": [-3.36, -5.46, -5.87, -6.27], "optB88-vdW": [-3.18, -5.28, -5.68, -6.08], "RPBE": [-3.02, -5.12, -5.53, -5.93]}, "agreement": "The functionals agree on the sign at 300 °C, where they differ by up to 0.34 eV, or 6% of its mean size."}, "O2": {"reaction": "Ir(s) + O2(g) → IrO2(s)", "electronic energy, and free energy at 200, 300 and 400 °C with each gas at 1 bar, in eV": {"rev-vdW-DF2": [-2.81, -1.81, -1.61, -1.41], "r²SCAN+rVV10": [-2.98, -1.98, -1.78, -1.58], "optB88-vdW": [-3.06, -2.06, -1.87, -1.67], "RPBE": [-1.8, -0.8, -0.61, -0.41]}, "agreement": "The functionals agree on the sign at 300 °C, where they differ by up to 1.26 eV, or 86% of its mean size."}, "NH3": {"reaction": "NH3(g) → 3/2 H2(g) + 1/2 N2(g)", "electronic energy, and free energy at 200, 300 and 400 °C with each gas at 1 bar, in eV": {"rev-vdW-DF2": [0.84, -0.01, -0.12, -0.24], "r²SCAN+rVV10": [0.99, 0.14, 0.03, -0.09], "optB88-vdW": [0.77, -0.08, -0.19, -0.31], "RPBE": [0.8, -0.05, -0.16, -0.28]}, "agreement": "The functionals disagree on the sign at 300 °C, where they differ by up to 0.22 eV, or 176% of its mean size."}}, "decomposition_in_the_gas": {"method": "Single points in Gaussian bases in our DFT code, on PBE0-D3(BJ) structures, for the single steps that a search with the learned potential OrbMol-v2 found likeliest. Saddles have transition-state theory's rates, and bonds that break without one a ceiling, from rejoining at every collision. The rates are for 10 Pa of the vapour in 100 Pa of N2, and are forward ones alone, so less is lost where the products rejoin. Surfaces, chains and routes of several steps aren't counted, and can be far faster. Against 5 measured rates of silanes' and aluminium alkyls' eliminations at high pressure, the rates were off by a mean factor of 18.1 in ωB97M-V, 19.8 in PBE0-D3(BJ) and 86.0 in r²SCAN-D4. As free-energy barriers, in ωB97M-V, 8 differences between them of over 0.2 eV (0.68 on average) were 29% off, and 100% had the right sign. So ωB97M-V missed our pass mark (tenfold, with differences under 50% off and 85% right in sign). No transition metal's rate was checked, nor the slowing at low pressure. These rates aren't in the simulation.", "Ir(hfac)(CO)2": {"fastest_at_400_°C": "Ir(hfac)(CO)2 → Ir(hfac)(CO) + CO", "log10 of a ceiling on the calculated channels' forward rate per second at 200, 300 and 400 °C": {"ωB97M-V": [-11.9, -6.6, -2.9], "PBE0-D3(BJ)": [-14.6, -9.0, -4.9], "r²SCAN-D4": [-12.3, -7.7, -4.5], "ωB97M(2)": [-13.8, -8.2, -4.3], "CCSD(T)": [-13.0, -7.5, -3.6]}}, "O2": {"fastest_at_400_°C": "O2 → 2 O", "log10 of a ceiling on the calculated channels' forward rate per second at 200, 300 and 400 °C": {"ωB97M-V": [-48.3, -38.7, -32.0], "PBE0-D3(BJ)": [-49.1, -39.4, -32.5], "r²SCAN-D4": [-51.4, -41.2, -34.1], "ωB97M(2)": [-47.9, -38.4, -31.7], "CCSD(T)": [-45.8, -36.6, -30.2]}}, "NH3": {"fastest_at_400_°C": "NH3 → NH2 + H", "log10 of a ceiling on the calculated channels' forward rate per second at 200, 300 and 400 °C": {"ωB97M-V": [-38.2, -29.6, -23.6], "PBE0-D3(BJ)": [-36.8, -28.6, -22.7], "r²SCAN-D4": [-36.3, -28.1, -22.3], "ωB97M(2)": [-38.4, -29.8, -23.8], "CCSD(T)": [-37.9, -29.4, -23.5]}}}}, "simulated_growth": {"about": "Simulated every 25 °C. Growth is the metal's atoms a nm² in the last cycle, and counts from 0.15. It's unlimited, as in chemical vapour deposition, if it's over 30 or if a dose of the precursor by itself still deposits over a quarter as much after 200 to 1,900 s of it, on the shared steps, which lack any traps or routes that this cycle's add. That deposit may then still be changing, by tenfold or more. What one reactant deposits otherwise is named at about that share, and etching is a net loss of the metal. Such rates assume an endless supply of gas. Self-limited growth needn't be saturated, since the cycle may clear the residues that stop a reactant by itself. A window is where growth is self-limited, the metal's share of the deposit is within 9 at.% of the film's, the precursor doesn't go on depositing with its residues, and no foreign solid is named. One is named only if it's favoured at the end of every dose (in unlimited growth, of the precursor's), among the elements and the incomplete set of compounds, nearly all binary, that were calculated. The face also has to hold over one atom a nm² of each of its foreign elements, even if only in whole ligands, so a solid may be favoured within a window too. Of several, the one that gains most for each of its atoms is named, though another may be more stable. Where the cycles swing, and no solid passes that test in all of them, one that passes it in over half of them is named. All four functionals put every checked deposition from a halide, a carbonyl or RuO4 too far uphill, by about half of its enthalpy's mean size, so a lack of growth, or etching, may be false even where they agree.", "doubt": "The precursor's carbon has no sink in the model's main runs, so any that stays shuts the face, and limits the growth by assumption. A lack of deposition by the precursor alone, or a window's upper end, is therefore no sign that it's stable. In the other limit, if its carbon can also become graphite with no barrier, which may be too easy, the precursor alone still stops up to 650 °C in rev-vdW-DF2. Other residues, or fragments that don't reach bare C, can still shut the face, so that is no sign of stability either. IrO2 or IrO3 leaves as fast as its vapour pressure in the model allows at 325 to 650 °C in rev-vdW-DF2; 500 to 650 °C in r²SCAN+rVV10; 325 to 650 °C in optB88-vdW. That rate is an upper bound, and the pressure can be several powers of ten off, so any etching, onset or end of growth there is unsure. At 250 to 325 °C in r²SCAN+rVV10; 250 °C in optB88-vdW the cycles don't settle, but swing, and their mean is given. Such swings need the model's uniform layer, and may not be real. Up to 400 °C the film is etched as IrO3 in only some functionals (400 °C in rev-vdW-DF2; 50 to 400 °C in RPBE), so that may be their error. At 50 °C that gas's vapour pressure is about 1e-21 Pa in rev-vdW-DF2, 1e-30 Pa in r²SCAN+rVV10, 1e-22 Pa in optB88-vdW and 1e2 Pa in RPBE.", "rev-vdW-DF2": {"outcomes": {"50 to 200 °C": "no growth of Ir, with solid C favoured", "225 °C": "self-limited growth, with solid C favoured", "250 to 375 °C": "self-limited growth", "400 to 650 °C": "etching"}, "°C": [100, 150, 200, 250, 300, 350, 400], "Ir in a cycle": [0, 0.0063, 0, 2.2, 3.4, 2.7, -3.8], "Ir from the precursor alone, with no sink for its carbon": [0, 0.011, 0, 0, 0, 0, 0], "Ir from the precursor alone, if its residues can form solids, and its carbon graphite, with no barrier": [0, 0.013, 0, 0, 0, 0, 0], "C left in broken ligands by its first dose": [6.0, 6.3, 6.9, 11, 12, 12, 11], "at_200_°C_where_the_cycles_give_no_growth": {"left_on_each_nm2": {"O*": 11, "CF3C(O)O*": 5.4}, "most_limiting_step": "NH3* + O* → NH2* + OH*, in the dose and purge of NH3. Its barrier on the bare face is 1.03 eV. Made ten times faster both ways, it raises the growth a few cycles later from 0.00062 to 0.0016, the most of 39 tried that pile up no residue. Over the last 20 of 200 more cycles the mean growth is 0.0018 with that haste, and 0.00062 without."}}, "r²SCAN+rVV10": {"outcomes": {"50 to 225 °C": "no growth of Ir, with solid C favoured", "250 °C": "self-limited growth, with solid C favoured", "275 to 575 °C": "self-limited growth", "600 to 650 °C": "etching"}, "°C": [100, 150, 200, 250, 300, 350, 400], "Ir in a cycle": [0, 0, 0.039, 0.36, 2.0, 3.2, 3.5], "Ir from the precursor alone, with no sink for its carbon": [0, 0, 0, 0, 0, 0, 0], "Ir from the precursor alone, if its residues can form solids, and its carbon graphite, with no barrier": [0, 0, 0.0057, 0, 0, 0, 0], "where_the_layer_swings_from_cycle_to_cycle_so_that_the_last_ones'_mean_is_given": "250 to 325 °C", "C left in broken ligands by its first dose": [6.8, 6.3, 6.6, 8.8, 12, 12, 12], "at_225_°C_where_the_cycles_give_no_growth": {"left_on_each_nm2": {"N*": 6.8, "CF3C(O)O*": 4.5, "CN*": 0.71, "CF*": 0.13}, "most_limiting_step": "HCN* → HCN(g), in the dose and purge of NH3. Its barrier on the bare face is 1.67 eV. Made ten times faster both ways, it raises the growth a few cycles later from 0.096 to 0.2, the most of 47 tried that pile up no residue. Over the last 20 of 200 more cycles the mean growth is 0.2 with that haste, and 0.096 without."}}, "optB88-vdW": {"outcomes": {"50 to 175 °C": "no growth of Ir, with solid C favoured", "200 °C": "self-limited growth, with solid C favoured", "225 °C": "no growth of Ir, with solid C favoured", "250 °C": "self-limited growth, with solid C favoured", "275 to 400 °C": "self-limited growth", "425 to 650 °C": "etching"}, "°C": [100, 150, 200, 250, 300, 350, 400], "Ir in a cycle": [0, 0, 0.55, 1.8, 3.4, 3.1, 1.0], "Ir from the precursor alone, with no sink for its carbon": [0, 0.016, 0, 0, 0, 0, 0], "Ir from the precursor alone, if its residues can form solids, and its carbon graphite, with no barrier": [0, 0.018, 0, 0, 0, 0, 0], "where_the_layer_swings_from_cycle_to_cycle_so_that_the_last_ones'_mean_is_given": "250 °C", "C left in broken ligands by its first dose": [6.4, 6.5, 7.6, 12, 13, 13, 12], "at_175_°C_where_the_cycles_give_no_growth": {"left_on_each_nm2": {"O*": 9.0, "CF3C(O)O*": 5.4, "IrO3*": 0.76}, "most_limiting_step": "CF3C(O)O* → CF2C(O)O* + F*, in the dose and purge of NH3. Its barrier on the bare face is 1.39 eV. Made ten times faster both ways, it raises the growth a few cycles later from 0.00011 to 0.0025, the most of 41 tried that pile up no residue. Over the last 20 of 200 more cycles the mean growth is 0.0017 with that haste, and 0.00011 without."}}, "RPBE": {"outcomes": {"50 to 650 °C": "etching"}, "°C": [100, 150, 200, 250, 300, 350, 400], "Ir in a cycle": [-39, -190, -320, -1100, -4100, -12000, -41000], "Ir from the precursor alone, with no sink for its carbon": [0, 0, 0, 0, 0, 0, 0], "Ir from the precursor alone, if its residues can form solids, and its carbon graphite, with no barrier": [0, 0, 0, 0, 0, 0, 0], "still_changing_in_the_last_cycle": "150 to 200 °C", "C left in broken ligands by its first dose": [0, 0, 0, 0, 0, 0, 0]}, "rev-vdW-DF2, if every adsorbate crowds every other": {"50 to 250 °C": "no growth of Ir, with solid C favoured", "275 to 300 °C": "self-limited growth, with solid C favoured", "325 to 350 °C": "self-limited growth", "375 to 650 °C": "etching"}}, "one_simulated_cycle": {"about": "Cycle 3 of rev-vdW-DF2's simulation at 325 °C, on each nm². Only the largest amounts are given.", "doses": [{"dose": "Ir(hfac)(CO)2", "gases_given_off_less_taken_up": {"CO(g)": 6.8, "Ir(hfac)(CO)2(g)": -3.4, "CF3CHO(g)": 2.6, "H2(g)": 0.38, "N2(g)": 0.097, "CO2(g)": 0.04, "HF(g)": 0.035}, "left_after_its_purge": {"N*": 5.3, "CC(CF3)O*": 2.5, "CF*": 2.0, "CF3C(O)O*": 0.59, "CF3C(O)CC(CF3)O*": 0.2}}, {"dose": "O2", "gases_given_off_less_taken_up": {"O2(g)": -13, "CO2(g)": 7.3, "CF2O(g)": 3.9, "NO(g)": 2.0, "N2(g)": 1.4, "IrO3(g)": 0.12}, "left_after_its_purge": {"O*": 8.8, "F*": 4.6, "CN*": 0.44}}, {"dose": "NH3", "gases_given_off_less_taken_up": {"NH3(g)": -9.7, "H2O(g)": 8.0, "HF(g)": 4.6, "H2(g)": 4.0, "N2(g)": 1.7, "NO(g)": 0.75, "HCN(g)": 0.44}, "left_after_its_purge": {"N*": 5.5}}]}, "simulated_window_up_to_400_°C": {"rev-vdW-DF2": "250 to 375 °C", "r²SCAN+rVV10": "275 to 400 °C", "optB88-vdW": "275 to 400 °C", "RPBE": "none", "agreement": "The functionals disagree on whether there is one.", "rev-vdW-DF2, if every adsorbate crowds every other": "325 to 350 °C", "rev-vdW-DF2, if the steps whose tops weren't found have no barrier": "250 to 375 °C", "what the precursor's own deposition leaves of each window if its carbon can also become graphite with no barrier": {"rev-vdW-DF2": "250 to 375 °C", "r²SCAN+rVV10": "275 to 400 °C", "optB88-vdW": "275 to 400 °C"}, "caveat": "Within rev-vdW-DF2's window, a long dose of the precursor by itself favours solid C. It might go on decomposing on that solid, which the model can't show, so a real window may end far lower.", "solids_within_a_cycle": "At 325 °C rev-vdW-DF2 favours solid C after Ir(hfac)(CO)2, by 0.79 eV an atom; and IrO2 after O2, by 0.40 eV an atom. The model keeps such atoms on top, for another dose to remove, so a real film may be less pure, or that solid.", "self-limited growth, without the window's other conditions": {"rev-vdW-DF2": "225 to 375 °C", "r²SCAN+rVV10": "250 to 400 °C", "optB88-vdW": "200 and 250 to 400 °C", "RPBE": "none"}}}